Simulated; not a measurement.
{"formula": "Zn4FeSe5", "space_group": "Cm", "property": "band gap", "method": {"name": "HSE06, without phonons or spin–orbit coupling", "program": "dft", "known_error": "In our tests on 44 magnetic insulators of 3d metals, HSE06 missed the measured gap, mostly an edge of absorption, by 0.7 eV on average, and was usually too wide."}, "notes": ["Whether the gap is direct is judged in the zone of the magnetic cell, which is twice as large as the crystal's primitive cell and folds its bands.", "HSE06 can open a false gap in a magnetic chalcogenide, pnictide or intermetallic compound of V, Cr, Fe, Co or Ni that is really a metal, or make a real gap far too wide: in one of our tests three times the measured one.", "Excitations within a partly filled d shell can absorb light far below this gap.", "The remaining notes are on the crystal's structure and ground state.", "r²SCAN can choose the wrong magnetic order, or give one to a crystal that really has none."], "caution": "The crystal's structure or ground state is in some doubt; see the notes after the results.", "values": {"band_gap_eV": 2.61, "gap_type": "indirect, but nearly direct", "least_direct_gap_eV": 2.63}, "structure": {"cell": {"a": 13.308, "b": 4.005, "c": 9.825, "beta": 119.6}, "sites": [["Zn", "2a", 0, 0, 0], ["Zn", "2a", 0.1999, 0, 0.7983], ["Zn", "2a", 0.3999, 0, 0.5999], ["Zn", "2a", 0.6009, 0, 0.3998], ["Fe", "2a", 0.7991, 0, 0.1976], ["Se", "2a", 0, 0, 0.2493], ["Se", "2a", 0.2002, 0, 0.0491], ["Se", "2a", 0.4001, 0, 0.8496], ["Se", "2a", 0.5996, 0, 0.649], ["Se", "2a", 0.8001, 0, 0.4489]], "relaxed_in": "r²SCAN", "starting_structure": "a guess, made by putting other elements into another crystal's structure, and relaxing or resizing it with learned potentials"}, "ground_state": {"method": "r²SCAN", "program": "dft", "energy_above_hull_meV_per_atom": 33, "band_gap_eV": 0.77, "magnetic_order": "antiferromagnetic"}, "notes_on_the_results": {"notes": ["The remaining notes are on the crystal's structure and ground state.", "In its magnetic order, a distortion strains the crystal by up to 0.7% and shifts atoms by up to 0.02 Å, which is averaged out in the structure that is given."]}, "run_times": {"this_property": ["HSE06 single point with band energies (20 atoms, 18 k-points, bands at 8 k-points, spin-polarised): 2.9 min on 16 vCPUs (AMD EPYC)."]}}